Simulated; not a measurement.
{"formula": "MoCl5", "space_group": "P-1", "property": "magnetic ground state among collinear orders", "method": {"name": "r²SCAN+U+rVV10 (U = 2.7 eV on Mo)", "program": "dft", "known_error": "On oxides and halides with a U in our tests, it told rightly whether a magnet has a net moment or is an antiferromagnet in 158 of 184, missed measured ordered moments by 0.3 μB on average, and gave an order to 10 of 11 that really have none. Its competing phases and elements may have used any of our builds. Put on one zero, their energies agreed within 0.13 meV per atom in nine of ten, but about one magnetic run in fifty ended in another state."}, "notes": ["The moments are spins alone, and a site's is that within a sphere whose radius is about 0.4 of its atom's shortest bond. That holds only a third to three quarters of a 4d or 5d ion's spin.", "A label such as Cl2 counts that element's sites, in the structure's order."], "caution": "Some of these results are doubtful; see the notes after them.", "structure": {"cell": {"a": 6.039, "b": 6.549, "c": 8.998, "alpha": 108.37, "beta": 90.77, "gamma": 115.96}, "sites": [["Mo", "2i", 0.1035, 0.2133, 0.2168], ["Cl", "2i", 0.0631, 0.8079, 0.5603], ["Cl", "2i", 0.1283, 0.6291, 0.8568], ["Cl", "2i", 0.2547, 0.1957, 0.9549], ["Cl", "2i", 0.301, 0.9953, 0.2385], ["Cl", "2i", 0.4398, 0.5807, 0.3429]], "relaxed_in": "r²SCAN+U+rVV10 (U = 2.7 eV on Mo)", "starting_structure": "a measured one from the Crystallography Open Database"}, "values": {"magnetic_order": "ferromagnetic", "kind_of_order_is_decided_in_this_method": false, "net_moment_μB_per_formula_unit": 1.0, "magnetisation_T": 0.078, "site_moments_μB": {"Mo": 0.77, "Cl2": -0.06, "Cl4": -0.06}, "list_of_orders": [{"order": "parallel spins", "energy_meV_per_magnetic_atom": 0}, {"order": "spins opposed in none of the Mo–Mo pairs at 3.81 Å, none at 5.82 Å, none at 5.88 Å and all at 6.44 Å", "energy_meV_per_magnetic_atom": 0.0}, {"order": "spins opposed in none of the Mo–Mo pairs at 3.81 Å, none at 5.82 Å, all at 5.88 Å and none at 6.44 Å", "energy_meV_per_magnetic_atom": 4.4}, {"order": "spins opposed in none of the Mo–Mo pairs at 3.81 Å, all at 5.82 Å, none at 5.88 Å and all at 6.44 Å", "energy_meV_per_magnetic_atom": 4.7}, {"order": "spins opposed in all of the Mo–Mo pairs at 3.81 Å, none at 5.82 Å, none at 5.88 Å and none at 6.44 Å", "energy_meV_per_magnetic_atom": 5.5}]}, "ground_state": {"method": "r²SCAN+U+rVV10", "program": "dft", "energy_above_hull_meV_per_atom": 0}, "notes_on_the_results": {"notes": ["By their coarse meshes of k-points, the list's energies can be several meV off.", "The magnetic order is undecided, since the lowest states are too close to rank with confidence. One of them has opposed spins and no net moment, and the values are for another.", "This is the lowest state found from 18 collinear starts. The list's distances and energies, per Mo, are from rougher runs with fewer k-points, on the structure relaxed from parallel spins. With the full k-points, and relaxed only where that promised a gain, the best other state lies within 0.1 meV per Mo of it. The gap depends on the order: in r²SCAN+U+rVV10 and on the same k-points, another state, with opposed spins and no net moment, has a gap that is 0.21 eV wider. The list leaves out further states, from +4.7 up.", "The electrons with a U may settle in several states, and this is the lowest that a search found in this cell.", "A U works against bonds between atoms of Mo or W, and favours moments in their place. In our tests the U stretched the Mo–Mo pairs of four halides 0.6 to 0.7 Å beyond their measured lengths, which r²SCAN alone missed by 0.2 to 0.3. It stretched two other crystals' by 0.2, and left several as they were. In this crystal, atoms of Mo or W have moments, and their polyhedra share edges or faces. Not all such neighbours really bond. But if these do, their moments, their couplings and the gap may be false, and a form with shorter bonds may be more stable.", "The gap in r²SCAN+U+rVV10 may be too narrow, but a U on Mo or W can also open a gap in a crystal that is really a metal."]}}